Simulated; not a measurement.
{"step": "CNC(CH3)(O)NC* → CNC(CH3)NC* + O*", "face": "Ni(111)", "about": "Part of a network of reactions for the thermal atomic layer deposition of Ni on itself. The slab was cut from the crystal at rev-vdW-DF2's lattice (a = 3.497 Å), and is 6.1 Å thick, with its lowest 50% of atoms held. It's a magnet in rev-vdW-DF2, with up to 0.7 μB on an atom, and the learned potentials that proposed its structures take no spin. In rev-vdW-DF2's tests of this slab with Cl, CO and an adatom, a finer k-mesh than the energies' moved an energy of adsorption by up to 0.01 eV (0.8%), a wider cell (where the site was the same) by 0.007 eV (0.4%), and more held layers by 0.01 eV (0.6%), where the percentages are of those energies' mean size. r²SCAN+rVV10 makes the clean slab a stronger magnet than rev-vdW-DF2 does (0.81 μB an atom against 0.65), and can stand apart on it: counted from CH₄ and H₂, it puts a C atom 0.48 eV higher, against at most 0.13 on the pure metals without spin.", "method": "Plane-wave PAW DFT in our DFT code. rev-vdW-DF2 made the structures and vibrations, from starts that learned potentials proposed, and r²SCAN+rVV10, optB88-vdW and RPBE are single points on those structures. optB88-vdW is close kin to rev-vdW-DF2, so their agreement shows little, and RPBE has no dispersion, so it binds large fragments too weakly. A star marks what is adsorbed. Each fragment is alone in its cell on a clean face, where a film that grows is crowded and rough. Energies are electronic, with no zero-point energy unless they say so. The slab is Ni64, with its lowest 32 atoms held, in a cell of 0.85 nm² by 25 Å, with a dipole correction. Its k-mesh is 2×2 shifted for structures and 3×3 shifted for energies, which are extrapolated from a Gaussian smearing of 0.2 eV. Each energy had a search for lower electronic states. rev-vdW-DF2's also tested for a magnet, and the other methods have spin only where it found one. Wavenumbers are with the slab held still, so by the reduced mass the stretch of a bond to one of its atoms is too low, by up to about half where that atom is much the lighter. Reactants and products are each at their lowest found, and apart, from runs that aren't among those timed here. Atoms count as bonded within 1.22 times the sum of their covalent radii plus 0.1 Å, and hollows of different stacking aren't told apart.", "search": "The learned potential PET-MAD began 18 scans and 40 guesses with the bonds half made, and refined the lowest, which it also tried at 24 other places. Another learned potential climbed from 32 copies of the lowest tops. DFT tried 4 of the lowest paths, and a lower one may exist. Moves between sites and conformers are taken to be faster than the step. One calculator jumped between all these structures, which is the likely cause of any warning on its trajectory's energy.", "known_errors": ["Against 15 barriers of small molecules on Ru, Rh, Ir and NiAl, derived from measurements (three are those of functionals that match molecular beams, one of them RPBE), the mean absolute error was 0.41 eV (46% of the mean size) in rev-vdW-DF2, 0.50 (55%) in r²SCAN+rVV10, 0.35 (39%) in optB88-vdW and 0.16 (18%) in RPBE. On average rev-vdW-DF2 put the 7 from the gas 0.56 eV (77%) too low, the 5 splittings on the surface 0.29 eV (31%) too low and the 3 recombinations 0.28 eV (22%) too high. In rev-vdW-DF2, 29 differences between them of over 0.2 eV (0.87 on average) were 58% off, and 86% had the right sign. So rev-vdW-DF2 missed our pass mark (0.2 eV and 25%, with differences under 50% off and 85% right in sign). RPBE met it. Trends between faces are barely tested. No measured case had a halogen, a precursor or a large ligand, or was on Mo or a silicide.", "A random 162 steps were searched again on PET-MAD alone, about three times as hard and from another seed. In rev-vdW-DF2 its top was over 0.1 eV lower (about 14% of a typical barrier) in 24, and that much higher in 11. Only 10 of the lower ones were converged saddles that lead to the products, and those were at most 0.5 eV lower.", "As a test of the program alone, VASP made r²SCAN+rVV10 single points on the same structures for 1099 steps of smaller fragments without spin. Its barriers differed from our DFT code's by a mean 0.004 eV (0.6% of their mean size), and by at most 0.03."], "outcome": "The top is a saddle that was converged on DFT's forces, with a negative curvature along its mode. DFT relaxations from its two sides gave the structures before and after it. Those could stop at 0.05 eV/Å, so either may be a shelf and no true minimum.", "top_above_the_reactants_eV": {"rev-vdW-DF2": 0.15, "r²SCAN+rVV10": 0.14, "optB88-vdW": 0.19, "RPBE": 0.39, "range": "0.25 eV, 115% of their mean size (0.05 eV without RPBE)"}, "reaction_energy_eV": {"rev-vdW-DF2": -1.42, "r²SCAN+rVV10": -1.32, "optB88-vdW": -1.38, "RPBE": -1.51, "range": "0.19 eV, 13% of their mean size (0.10 eV without RPBE)", "signs": "agree"}, "rates": {"about": "By transition-state theory, at kT/h over the highest in free energy of the top and the two sides, with no tunnelling, diffusion or count of equivalent paths. Where two fragments meet, a constant is per site, and is to be multiplied by both coverages. The adsorbate's atoms vibrate harmonically on a rigid slab, with imaginary modes and those under 50 cm⁻¹ raised to that, which understates the entropy of what is loosely bound.", "°C": [200, 300, 400], "forward": {"rev-vdW-DF2_zero_point_change_to_the_top_eV": -0.01, "rev-vdW-DF2_prefactor_over_the_top_at_300_°C_per_s": "3.1e+12", "log10_rate_constant_per_s": {"rev-vdW-DF2": [11.0, 11.3, 11.5], "r²SCAN+rVV10": [11.2, 11.4, 11.6], "optB88-vdW": [10.7, 11.0, 11.2], "RPBE": [8.5, 9.2, 9.7], "range": [2.7, 2.2, 1.9], "range_without_RPBE": [0.5, 0.4, 0.4]}}, "backward": {"rev-vdW-DF2_zero_point_change_to_the_top_eV": -0.04, "rev-vdW-DF2_prefactor_over_the_top_at_300_°C_per_s": "1.8e+12", "log10_rate_constant_per_s": {"rev-vdW-DF2": [-4.1, -1.2, 0.8], "r²SCAN+rVV10": [-2.9, -0.2, 1.7], "optB88-vdW": [-4.1, -1.2, 0.8], "RPBE": [-7.5, -4.0, -1.6], "range": [4.6, 3.8, 3.3], "range_without_RPBE": [1.2, 1.0, 0.9]}}}, "in_rev-vdW-DF2": {"apart": {"CNC(CH3)(O)NC*": "C to 3 Ni (×2); O to 1 Ni", "CNC(CH3)NC*": "C to 3 Ni (×2)", "O*": "O to 3 Ni"}, "along_the_path": {"before": {"eV_against_the_top_on_the_structures_mesh": -0.05, "parting_C3–O8_Å": 1.5, "bonded": "C to 3 Ni (×2); O to 3 Ni"}, "top": {"eV_against_the_top_on_the_structures_mesh": 0.0, "parting_C3–O8_Å": 1.76, "bonded": "C to 3 Ni (×2); O to 3 Ni"}, "after": {"eV_against_the_top_on_the_structures_mesh": -0.79, "parting_C3–O8_Å": 3.06, "bonded": "C to 3 Ni (×2); O to 3 Ni"}}, "at_the_top": {"bonds_to_the_slab_Å": {"C1–Ni(s)": [1.9, 1.91, 1.95], "O8–Ni(s)": [1.91, 1.92, 1.93], "C10–Ni(s)": [1.85, 1.95, 1.96]}, "own_bonds_Å": {"C1–N2": 1.27, "N2–C3": 1.41, "C3–C4": 1.5, "C3–O8": 1.76, "C3–N9": 1.42, "N9–C10": 1.26}, "bader_charge_e": -1.36, "bader_charges_e": {"C1": 0.34, "N2": -1.14, "C3": 0.93, "C4": 0.06, "O8": -0.88, "N9": -1.13, "C10": 0.35}, "work_function_eV": {"clean": 5.33, "with_it": 4.92}, "d_band_centre_of_the_bonded_atoms_when_clean_eV": -1.46, "moment_of_the_cell_μB": {"clean": 41.45, "with_it": 39.32}, "largest_move_of_a_slab_atom_Å": 0.19, "wavenumbers_cm-1": "314i 109 151 168 213 222 273 310 335 357 407 443 453 486 514 543 612 779 887 1009 1087 1196 1356 1420 1421 1476 1576 2965 3038 3056", "structure_Å": "C1 0.00 0.00 1.32; N2 0.53 -0.10 2.47; C3 1.88 -0.44 2.65; C4 2.18 -1.30 3.84; H5 3.23 -1.62 3.81; H6 1.51 -2.16 3.85; H7 2.02 -0.71 4.76; O8 2.22 -1.47 1.27; N9 2.81 0.62 2.42; C10 3.45 0.76 1.35; Ni(s) -0.22 1.41 0.06; Ni(s) 1.03 -0.79 -0.08; Ni(s) -1.41 -0.72 0.18; Ni(s) 2.26 -2.98 0.09; Ni(s) 3.56 -0.75 0.10; Ni(s) 2.26 1.47 -0.03; Ni(s) 4.74 1.41 0.18"}}, "run_times": ["a search for a fragment's poses with the learned potential PET-MAD (74 atoms): 1,114 s on 16 vCPUs (Intel Xeon).", "a search for a step's saddles with the learned potential PET-MAD (74 atoms): 1,360 s on 16 vCPUs (AMD EPYC).", "rev-vdW-DF2 search for a saddle and its ends in our DFT code, with the learned potential PET-MAD choosing the steps, 2 runs (74 atoms): 1,084 to 1,407 s each on 16 vCPUs (AMD EPYC, Intel Xeon).", "rev-vdW-DF2 relaxation of a slab in our DFT code (64 atoms): 78 s on 16 vCPUs (AMD EPYC).", "rev-vdW-DF2 single point on a slab in our DFT code, with a search for lower electronic states, 3 runs (64 to 74 atoms): 123 to 257 s each on 16 vCPUs (AMD EPYC, Intel Xeon).", "r²SCAN+rVV10 single point on a slab in our DFT code, with a search for lower electronic states, 2 runs (64 to 74 atoms): 579 to 859 s each on 16 vCPUs (AMD EPYC).", "optB88-vdW single point on a slab in our DFT code, with a search for lower electronic states, 2 runs (64 to 74 atoms): 463 to 1,002 s each on 16 vCPUs (Intel Xeon).", "RPBE single point on a slab in our DFT code, with a search for lower electronic states, 2 runs (64 to 74 atoms): 187 to 334 s each on 16 vCPUs (Intel Xeon).", "searches for saddles and their ends with a learned potential, and not DFT (74 atoms): 11 s on one shared H100.", "rev-vdW-DF2 force constants of an adsorbate by finite differences in our DFT code, 2 runs (74 atoms): 882 to 1,385 s each on 16 vCPUs (AMD EPYC, Intel Xeon)."]}